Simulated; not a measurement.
{"formula": "Pd5Bi2Sb2", "space_group": "C2/m", "property": "Mössbauer parameters", "of": {"nucleus": "121Sb"}, "method": {"name": "r²SCAN", "program": "dft", "known_error": "In our tests its isomer shifts missed 16 measured ones by 0.5 mm/s on average, and its quadrupole couplings missed 83 measured ones of various elements, three of them Sb's, by 10% in the median."}, "notes": ["The parameters are for atoms at rest. Velocities are for the γ ray of 37.13 keV. The coupling is eQVzz, for the ground level's tabulated quadrupole moment Q of −543 mb (Stone, IAEA, INDC(NDS)-0833, 2021).", "The isomer shift is against InSb, from the density at the nucleus by a straight line that is fitted to the measured shifts of 16 sites. In our tests that line put InSb itself at +0.47 mm/s, and not at zero. How well it ranks similar crystals hasn't been tested.", "Spin–orbit coupling is left out, which can move the gradients at and beside Bi and Sb. In our tests it moved some heavy elements' by next to nothing, and Bi's in Bi₂Se₃ by over half."], "caution": "The crystal's structure or ground state is in some doubt; see the notes after the results.", "values": {"sites": {"Sb": {"isomer_shift_mm_per_s": -0.91, "quadrupole_coupling_mm_per_s": 3.27, "Vzz_1e21_V_per_m2": -7.46, "asymmetry": 0.8, "Vzz_axis": "at 47° to its shortest bond (to Pd)"}}}, "structure": {"cell": {"a": 14.669, "b": 3.42, "c": 8.104, "beta": 118.38}, "sites": [["Pd", "2a", 0, 0, 0], ["Pd", "4i", 0.1365, 0, 0.7389], ["Pd", "4i", 0.2158, 0, 0.3266], ["Bi", "4i", 0.4224, 0, 0.6042], ["Sb", "4i", 0.346, 0, 0.9737]], "relaxed_in": "r²SCAN", "starting_structure": "a calculated one from the Alexandria database"}, "ground_state": {"method": "r²SCAN", "program": "dft", "energy_above_hull_meV_per_atom": 134, "magnetic_order": "none"}, "notes_on_the_results": {"notes": ["By Löwdin's projections, Sb's valence shell holds 1.69 s and 3.25 p electrons, of which the p orbital along the axis of Vzz holds 1.14 electrons, and the two across it 1.06 each on average. These counts move charge from anions to cations, so they compare only between sites with like neighbours, and to about 0.03 electron. In our tests an imbalance of under 0.2 electron followed the gradient poorly. In a few test crystals an s electron was worth about −19 mm/s of shift, and a p electron +1.", "The remaining notes are on the crystal's structure and ground state.", "Started from a learned potential's guess instead, DFT relaxes the crystal into another form, with space group C2/m and 20.64 Å³ per atom, which is 36 meV per atom lower, and which the energy above the hull doesn't count."]}, "run_times": {"this_property": ["r²SCAN single point with electric field gradients, 2 runs (9 atoms): 24 s (1,120 k-points) and 40 s (2,430 k-points) on 16 vCPUs (AMD EPYC).", "r²SCAN single point (9 atoms, 540 k-points): 16 s on 16 vCPUs (AMD EPYC).", "Together these used 21 vCPU-minutes."]}}